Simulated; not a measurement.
{"formula": "CaGeO3", "space_group": "Pnma", "property": "Bader charges", "method": {"name": "r²SCAN, with Bader's analysis of the density", "program": "our DFT code", "known_error": "In our tests on over 100 crystals, our DFT code's and VASP's mean charges of an element differed by 0.01 e in the median, and by about 0.3 e at most, in perchlorates, where our DFT code's match a calculation with all the electrons."}, "notes": ["A Bader charge is not an oxidation state: in a salt it's usually smaller, and in an alloy it also counts how the atoms share the space.", "Our own script averages the atoms' charges, and gives any maximum of the density on a bond between two like atoms of a non-metal or metalloid to those atoms.", "The remaining notes are on the crystal's structure and ground state.", "A real form can lie above another if it is made at high pressure or temperature. DFT can also misrank two forms, as r²SCAN puts rutile above anatase, and hcp Co above bcc.", "The gap in r²SCAN is typically 20 to 30% too narrow, by our tests."], "structure": {"cell": {"a": 5.286, "b": 7.449, "c": 5.261}, "sites": [["Ca", "4c", 0.035, 0.25, 0.493], ["Ge", "4a", 0, 0, 0], ["O", "4c", 0.4882, 0.25, 0.5676], ["O", "8d", 0.2145, 0.5351, 0.7137]], "relaxed_in": "r²SCAN", "starting_structure": "a calculated one from the Materials Project"}, "values": {"mean_charges_e": {"Ca": 1.6, "Ge": 2.56, "O": -1.39}, "mean_basin_volumes_Å3": {"Ca": 10.8, "Ge": 6.0, "O": 11.7}}, "ground_state": {"method": "r²SCAN", "program": "our DFT code", "energy_above_hull_meV_per_atom": 65, "magnetic_order": "none"}, "notes_on_the_results": {"notes": ["The remaining notes are on the crystal's structure and ground state.", "The crystal lies 65 meV per atom above another structure of this formula, one from the Materials Project in space group I4_1/a."]}, "run_times": {"this_property": ["Our DFT code, r²SCAN single point with Bader charges (20 atoms, 200 k-points): 17 s on 4 vCPUs (AMD EPYC)."]}}